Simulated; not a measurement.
{"formula": "Sr3In4Ge2", "space_group": "C2/m", "property": "relaxed structure and formation energy", "method": {"name": "r²SCAN", "program": "dft", "known_error": "On alloys and other crystals with few anions or none in our tests, it missed measured formation enthalpies by 0.05 eV per atom and volumes by 1.5% on average. Its competing phases and elements may have used any of our builds. Put on one zero, their energies agreed within 0.13 meV per atom in nine of ten, but about one magnetic run in fifty ended in another state."}, "notes": ["A learned potential took the relaxation's first steps, and DFT finished it. No distortion of lower symmetry was looked for, except any that an order of spins or orbitals brings, so the crystal may be unstable against one.", "The hull is built from a list of measured and predicted phases of these elements, in the same method. Most of those were relaxed by a learned potential and then loosely by DFT, which in a few left the potential's cell as it was.", "The states at the Fermi level are averaged over about 0.1 eV.", "A label such as Sr1 counts that element's sites, in the structure's order.", "The formation energy is relative to fcc Sr (ferromagnetic in r²SCAN, unlike the real metal; the moments lower that metal by about 8 meV per Sr atom), tetragonal In and diamond Ge.", "Our list of phases has no other structure of this formula, so none was compared."], "structure": {"cell": {"a": 12.226, "b": 4.642, "c": 9.458, "beta": 106.85}, "sites": [["Sr", "2a", 0, 0, 0], ["Sr", "4i", 0.3126, 0, 0.3617], ["In", "4i", 0.007, 0, 0.3431], ["In", "4i", 0.2475, 0, 0.9106], ["Ge", "4i", 0.3826, 0, 0.7167]], "relaxed_in": "r²SCAN", "before_relaxation": {"source": "a calculated one from the Alexandria database", "space_group": "C2/m", "cell": {"a": 12.275, "b": 4.687, "c": 9.59, "beta": 108.17}, "sites": [["Sr", "2a", 0, 0, 0], ["Sr", "4i", 0.3125, 0, 0.3647], ["In", "4i", 0.0063, 0, 0.3429], ["In", "4i", 0.2476, 0, 0.9095], ["Ge", "4i", 0.3831, 0, 0.7175]]}}, "values": {"formation_energy_eV_per_atom": -0.568, "energy_above_hull_meV_per_atom": 37, "cohesive_energy_eV_per_atom": 3.09, "band_gap_eV": 0.0, "states_at_fermi_level_per_eV_per_atom": 0.19, "unenhanced_sommerfeld_coefficient_mJ_per_K2_per_mol_of_atoms": 0.46, "density_g_per_cm3": 5.61, "volume_Å3_per_atom": 28.54, "magnetic_order": "none", "dimensions_of_bonding": 3, "is_polar": false, "nearest_neighbours_Å": {"In–Ge": 2.8, "Sr–Ge": 3.22, "Sr–In": 3.22}, "neighbours": {"Sr1": "8 In (2 at 3.22, 2 at 3.37 and 4 at 3.76 Å) and 4 Ge at 3.52 Å", "Sr2": "3 Ge (1 at 3.22 and 2 at 3.26 Å) and 7 In at 3.36 to 3.80 Å", "In1": "2 Ge at 2.82 Å, 2 In at 3.02 and 3.33 Å and 6 Sr at 3.22 to 3.80 Å", "In2": "1 Ge at 2.80 Å, 3 In (2 at 2.86 and 1 at 3.33 Å) and 5 Sr (1 at 3.37, 2 at 3.39 and 2 at 3.76 Å)", "Ge": "3 In (1 at 2.80 and 2 at 2.82 Å) and 5 Sr (1 at 3.22, 2 at 3.26 and 2 at 3.52 Å) [1 more Sr at 4.00 Å]"}, "lowest_mixture_of_other_formulas": [{"formula": "SrIn2", "space_group": "P6_3/mmc", "share_of_atoms": 0.667, "formation_energy_eV_per_atom": -0.621, "structure_is_from": "the Materials Project"}, {"formula": "SrGe2", "space_group": "P-3m1", "share_of_atoms": 0.333, "formation_energy_eV_per_atom": -0.572, "structure_is_from": "the Materials Project"}], "energy_above_that_mixture_meV_per_atom": 37}, "notes_on_the_results": {"notes": ["No moments survive from a start with parallel spins.", "It has no gap, as the valence and conduction bands overlap, by at least 0.47 eV."]}, "run_times": {"relaxation_and_ground_state": ["The learned potential PET-MAD, first guess at the structure, which DFT may not use (9 atoms): 15 s on 4 vCPUs (AMD EPYC).", "r²SCAN single point, 3 runs (9 atoms): from 11 s (120 k-points, spin-polarised, light settings) to 14 s (36 k-points, spin-polarised) on 4 vCPUs (AMD EPYC), summing to 38 s.", "r²SCAN single point (9 atoms, 432 k-points): 13 s on 16 vCPUs (AMD EPYC).", "r²SCAN relaxation (9 atoms, 180 k-points, 5 steps): 14 s on 16 vCPUs (AMD EPYC).", "r²SCAN single point with band energies, 2 runs (9 atoms, 200 k-points): 10 s (bands at 44 k-points) and 14 s (bands at 252 k-points) on 16 vCPUs (AMD EPYC).", "r²SCAN single point with band energies (9 atoms, 200 k-points, bands at 15 k-points): 12 s on 4 vCPUs (AMD EPYC).", "Together these used 18 vCPU-minutes."]}}